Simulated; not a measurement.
{"material": "amorphous Ge₃₄Se₆₆", "family": "selector and phase-change alloys", "design": {"base": "Se", "second": "Ge", "second_percent": 34, "third": null, "third_percent": 0, "fourth": null, "fourth_percent": 0}, "nominal_atomic_percent": {"Ge": 34.0, "Se": 66.0}, "method": "One cell of this glass, which learned potentials quenched from the melt and DFT then relaxed. One cell's values scatter about the glass's. The melts were cooled under a load, which was chosen to bring six trial glasses near their measured densities. So fast a quench leaves more disorder than a real glass has, and the composition may really crystallise or unmix. VASP then calculated the cells in r²SCAN+rVV10 at one k-point, without spin. A cell counts as relaxed if no force is over 0.15 eV/Å. A learned potential proposes how the ions follow a strain or a field, and directions in which it slides are pinned. That can leave one cell's modulus a fifth too high. The moduli are Voigt's averages, an upper bound. Neighbours are counted within 0.4 Å of the sum of their covalent radii but not across four-membered rings, and their means are over the atoms. The mean bond length averages each kind of bond's median. The formation energy is from the elements' crystals and molecules, whose runs had their own cutoff and k-meshes, with no correction. The electrons' responses are plain r²SCAN's. The spectrum is of independent electrons on a finer mesh, with the empty bands raised by HSE06's shift. Tauc's line is fitted where α is 100,000 to 400,000 per cm. The index is at 1550 nm, from that spectrum alone. The index leaves out the defects' absorption, below the Tauc gap or under 0.25 eV in r²SCAN. A nearly gapless cell's index can be a fifth from the others'.", "check_against_measurements": {"summary": "Against measurements on chalcogenide films and glasses, this method's mean error, and its root-mean-square error in a change, were: density 3% low and 4% (32 cases, and 1 with no value); Young's modulus 14% low and 20% (32 cases); index 7% high and 11% (18 cases); dielectric constant κ 4% high and 24% (8 cases, and 2 with no value); Tauc gap 22% low and 29% (27 cases). Over amorphous materials of all sorts, they were 1% high and 2% for 50 bond lengths, and 1% high and 13% for 53 coordination numbers. Between like materials the Tauc gap did no better than predicting no change. There were too few cases to judge dielectric constant κ. No formation energy or thermal conductivity was compared.", "properties": {"density": {"bar": "met", "least_change_taken_as_resolved": "10%"}, "Young's modulus": {"bar": "missed, with an error in a change of 20%, against a bar of 13% and 44% for predicting no change", "least_change_taken_as_resolved": "22%"}, "refractive index": {"bar": "missed, with an error in a change of 11%, against a bar of 3.5% and 22% for predicting no change", "least_change_taken_as_resolved": "13%"}, "mean bond length": {"bar": "missed, with an error in a change of 2.7% among films, against a bar of 2% and 22% for predicting no change", "least_change_taken_as_resolved": "4%"}, "mean coordination number": {"bar": "missed, with an error in a change of 13% (15% among films), against a bar of 10% and 69% for predicting no change", "least_change_taken_as_resolved": "17%"}}, "failed": {"Tauc gap, between like materials": "an error in a change of 29%, against a bar of 9% and 24% for predicting no change"}}, "atoms_in_the_cell": {"Ge": 34, "Se": 66}, "density_g_per_cm3": 4.202, "youngs_modulus_gpa": 13.526, "mean_coordination": 2.68, "mean_bond_length_angstrom": 2.382, "formation_energy_ev_per_atom": -0.186, "static_dielectric_constant": 8.6, "refractive_index": 2.538, "tauc_gap_ev": 1.173, "bulk_modulus_gpa": 12.866, "shear_modulus_gpa": 5.105, "electronic_dielectric_constant": 6.227, "hse06_gap_between_levels_at_gamma_ev": 1.315, "failures": [], "structure_from_the_learned_potential": {"cubic_cell_side_angstrom": 14.416, "positions_angstrom": {"Ge": [[11.486, 10.015, 0.543], [3.927, 1.792, 6.853], [0.689, 4.302, 0.637], [0.173, 7.884, 13.898], [5.091, 1.799, 2.679], [5.077, 9.705, 3.468], [12.621, 5.755, 4.201], [1.147, 4.705, 6.176], [9.287, 4.072, 3.8], [5.7, 6.49, 1.878], [12.347, 9.392, 4.159], [0.251, 6.951, 3.432], [11.584, 6.394, 9.444], [5.881, 4.547, 5.375], [6.438, 12.154, 13.192], [14.372, 8.634, 10.363], [11.051, 3.386, 9.114], [14.221, 11.14, 12.957], [5.968, 6.65, 10.415], [3.592, 4.607, 8.798], [6.866, 9.711, 10.692], [1.766, 11.985, 9.58], [4.535, 13.172, 2.653], [11.744, 12.834, 5.64], [8.712, 11.453, 7.994], [8.774, 6.295, 11.7], [14.13, 14.232, 10.678], [13.418, 1.98, 1.013], [11.02, 0.385, 9.437], [1.801, 1.693, 12.888], [7.995, 5.11, 0.637], [5.057, 1.014, 0.025], [11.155, 0.797, 3.898], [7.084, 10.266, 5.688]], "Se": [[10.557, 9.959, 2.72], [7.263, 10.618, 3.365], [3.94, 0.962, 12.243], [2.98, 0.434, 2.986], [6.017, 2.199, 5.706], [12.248, 4.564, 10.794], [11.651, 7.515, 5.44], [8.098, 3.14, 1.977], [4.216, 2.37, 9.133], [0.349, 3.105, 2.636], [10.391, 5.21, 7.769], [9.146, 9.55, 6.651], [6.17, 8.431, 8.852], [5.258, 8.728, 5.631], [12.31, 7.817, 0.04], [13.177, 0.179, 5.002], [3.86, 12.938, 8.894], [1.981, 9.614, 9.499], [4.549, 12.891, 0.146], [7.372, 1.045, 13.762], [13.293, 4.114, 5.77], [6.95, 7.847, 12.38], [9.742, 5.056, 13.458], [11.126, 4.964, 2.565], [5.757, 5.191, 14.256], [5.066, 10.847, 11.702], [7.359, 13.962, 11.953], [7.992, 7.062, 1.976], [9.256, 1.918, 9.763], [2.53, 3.782, 13.731], [1.317, 12.796, 11.943], [12.873, 10.235, 11.268], [9.975, 2.359, 5.255], [1.784, 6.805, 5.202], [10.82, 12.777, 8.03], [1.261, 4.931, 8.52], [0.599, 1.987, 10.835], [2.309, 2.779, 5.382], [14.349, 13.126, 8.572], [1.393, 6.532, 1.223], [12.9, 10.833, 5.983], [9.936, 13.17, 4.201], [8.732, 11.148, 10.355], [13.243, 7.791, 8.46], [3.434, 13.842, 6.731], [13.07, 3.837, 13.96], [7.515, 4.885, 10.273], [6.77, 12.273, 6.964], [11.339, 0.978, 1.533], [3.804, 5.874, 10.816], [0.462, 0.359, 14.409], [8.055, 5.506, 5.293], [7.846, 10.949, 0.285], [10.187, 7.863, 10.664], [12.516, 1.74, 8.199], [4.851, 5.813, 7.175], [6.551, 14.169, 3.115], [0.438, 6.77, 11.824], [11.906, 14.041, 11.512], [3.408, 11.345, 3.634], [1.52, 9.821, 13.918], [4.39, 8.451, 1.592], [12.822, 11.991, 0.255], [0.009, 9.259, 3.037], [9.59, 9.864, 13.484], [4.571, 5.073, 3.432]]}}, "structure_relaxed_by_dft": {"cubic_cell_side_angstrom": 14.479, "positions_angstrom": {"Ge": [[11.61, 9.928, 0.338], [3.925, 1.92, 6.915], [0.836, 4.08, 1.172], [0.437, 7.686, 13.874], [4.969, 1.789, 2.506], [5.106, 9.679, 3.389], [12.725, 5.59, 4.342], [1.09, 4.756, 6.413], [9.352, 3.972, 3.801], [5.772, 6.53, 1.951], [12.328, 9.213, 3.983], [0.307, 6.757, 3.642], [11.763, 6.501, 9.45], [6.025, 4.56, 5.482], [6.511, 12.209, 13.245], [14.362, 8.92, 10.155], [11.176, 3.447, 9.65], [14.295, 11.167, 12.907], [6.057, 6.78, 10.433], [3.661, 4.714, 8.886], [7.066, 9.877, 10.604], [1.589, 12.331, 9.536], [4.545, 13.189, 2.698], [11.525, 12.669, 5.355], [8.886, 11.489, 7.797], [8.894, 6.442, 11.724], [14.054, 0.055, 10.879], [13.435, 1.845, 0.959], [10.464, 0.319, 10.043], [1.842, 1.694, 13.107], [8.091, 5.244, 0.615], [5.088, 0.86, 0.037], [11.048, 0.604, 3.594], [7.123, 10.152, 5.626]], "Se": [[10.573, 9.705, 2.487], [7.269, 10.645, 3.309], [3.952, 0.941, 12.362], [2.919, 0.344, 2.88], [6.077, 2.222, 5.87], [12.703, 4.86, 10.855], [11.569, 7.394, 5.339], [8.117, 3.241, 1.915], [4.132, 2.422, 9.214], [0.128, 2.6, 2.891], [10.461, 5.116, 8.059], [9.222, 9.499, 6.525], [6.186, 8.577, 8.857], [5.367, 8.543, 5.459], [12.422, 7.947, 13.959], [12.979, 0.031, 4.847], [3.769, 13.18, 8.889], [1.805, 10.017, 9.15], [4.589, 12.823, 0.146], [7.428, 0.944, 13.891], [13.324, 4.062, 6.054], [7.091, 8.025, 12.341], [9.873, 5.286, 13.546], [11.293, 4.736, 2.653], [5.843, 5.315, 14.332], [5.234, 10.932, 11.669], [7.359, 14.047, 11.993], [8.067, 7.136, 2.05], [9.529, 2.472, 10.987], [2.691, 3.536, 14.312], [1.255, 12.972, 11.919], [12.914, 10.536, 11.108], [9.782, 2.037, 5.046], [1.513, 6.963, 5.654], [10.511, 13.194, 7.497], [1.297, 4.948, 8.726], [0.635, 2.181, 11.119], [2.524, 3.134, 5.392], [14.353, 13.701, 8.655], [1.839, 5.993, 2.026], [12.844, 10.758, 5.709], [9.981, 12.944, 3.582], [8.924, 11.313, 10.2], [13.146, 8.051, 8.297], [3.372, 14.055, 6.736], [13.393, 3.927, 14.259], [7.569, 4.974, 10.392], [6.698, 12.009, 7.041], [11.268, 0.97, 1.242], [3.856, 6.069, 10.847], [0.487, 0.245, 0.002], [8.248, 5.418, 5.375], [7.963, 11.112, 0.284], [10.299, 7.966, 10.635], [12.116, 1.587, 8.581], [5.004, 5.861, 7.284], [6.504, 14.31, 3.145], [0.528, 7.112, 11.458], [12.039, 14.206, 11.953], [3.476, 11.347, 3.713], [1.563, 9.904, 13.721], [4.425, 8.443, 1.506], [12.921, 11.911, 0.244], [14.362, 8.915, 2.811], [9.605, 10.025, 13.425], [4.632, 5.264, 3.647]]}}, "run_times": ["melt and quench on a learned NEP in LAMMPS, and an anneal on PET-MAD-S 1.6, 6 runs (100 atoms): 738 to 1,426 s each on 4 vCPUs (AMD EPYC, Intel Xeon).", "r²SCAN+rVV10 relaxation in VASP, 6 runs (100 atoms): 530 to 1,140 s each on 16 vCPUs (AMD EPYC, Intel Xeon).", "r²SCAN response to a field in VASP, 4 runs (100 atoms): 1,056 to 2,379 s each on 16 vCPUs (AMD EPYC, Intel Xeon).", "r²SCAN+rVV10 force constants in VASP, 4 runs (100 atoms): 523 to 826 s each on 16 vCPUs (AMD EPYC, Intel Xeon).", "r²SCAN+rVV10 elastic constants in VASP, 6 runs (100 atoms): 701 to 1,285 s each on 16 vCPUs (AMD EPYC, Intel Xeon).", "HSE06 levels in VASP, 4 runs (100 atoms): 161 to 262 s each on 16 vCPUs (AMD EPYC, Intel Xeon).", "r²SCAN optical spectrum in VASP, 4 runs (100 atoms): 353 to 557 s each on 16 vCPUs (AMD EPYC, Intel Xeon)."]}